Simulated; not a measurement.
{"formula": "MgSiAs2", "space_group": "I-42d", "property": "elastic stiffness", "method": {"name": "r²SCAN, from the stresses under strains of about 1% with the atoms relaxed, at 0 K", "program": "dft", "known_error": "In our tests of r²SCAN on semiconductors and insulators without moments, the bulk modulus was typically 6% from the measured one (167 crystals), and the shear modulus 4%, mostly too high (57)."}, "notes": ["The constants are the independent ones, in Voigt's notation, with x along a and y in the plane of a and b.", "The first three moduli are a polycrystal's, as Hill's means of Reuss's and Voigt's bounds, and they give the sound speeds and the Debye temperature. The hydrostatic bulk modulus is a single crystal's, in the limit of zero pressure. The minimum conductivity is Cahill's estimate of what vibrations alone would carry in the same solid fully disordered, at high temperature, and isn't the crystal's.", "An elastically stable crystal can still have unstable vibrations.", "The remaining notes are on the crystal's structure and ground state.", "The gap in r²SCAN is typically 20 to 30% too narrow, by our tests."], "structure": {"cell": {"a": 5.917, "c": 10.686}, "sites": [["Mg", "4a", 0, 0, 0], ["Si", "4b", 0, 0, 0.5], ["As", "8d", 0.2865, 0.25, 0.125]], "relaxed_in": "r²SCAN", "starting_structure": "a calculated one from the Materials Project"}, "values": {"bulk_modulus_GPa": 65.6, "shear_modulus_GPa": 32.3, "young_modulus_GPa": 83.2, "poisson_ratio": 0.29, "elastically_stable": true, "elastic_constants_GPa": {"C11": 106, "C12": 45.3, "C13": 54.1, "C33": 76.4, "C44": 47.5, "C66": 37.0}, "density_g_per_cm3": 3.59, "hydrostatic_bulk_modulus_GPa": 65.1, "bulk_modulus_bounds_GPa": [65.1, 66.2], "shear_modulus_bounds_GPa": [29.1, 35.4], "universal_anisotropy_index": 1.1, "bulk_over_shear_modulus": 2.03, "young_moduli_along_x_y_z_GPa": [67.2, 67.2, 37.8], "linear_compressibilities_along_x_y_z_per_TPa": [3.9, 3.9, 7.57], "longitudinal_sound_speed_km_per_s": 5.5, "transverse_sound_speed_km_per_s": 3.0, "mean_sound_speed_km_per_s": 3.34, "debye_temperature_K": 348, "minimum_lattice_thermal_conductivity_W_per_m_K": 0.78}, "ground_state": {"method": "r²SCAN", "program": "dft", "energy_above_hull_meV_per_atom": 0, "magnetic_order": "none"}, "run_times": {"this_property": ["r²SCAN relaxation in a fixed cell for the elastic constants, 2 runs (8 atoms, 5×5×5 k-mesh, 4 steps): 22 to 32 s each on 16 vCPUs (Intel Xeon).", "r²SCAN relaxation in a fixed cell for the elastic constants, 3 runs (8 atoms, 5×5×5 k-mesh): from 12 s (2 steps) to 33 s (5 steps) on 4 vCPUs (AMD EPYC), summing to 73 s.", "Together these used 19 vCPU-minutes."]}}